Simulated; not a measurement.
{"material": "amorphous Si₅₈N₄₂ at 2.800 g/cm³", "family": "covalent amorphous films", "design": {"base": "Si", "second": "N", "second_percent": 42, "third": null, "third_percent": 0, "fourth": null, "fourth_percent": 0, "packing": 101}, "nominal_atomic_percent": {"N": 42.0, "Si": 58.0}, "method": "One cell of this glass, which learned potentials quenched from the melt and DFT then relaxed. One cell's values scatter about the glass's. Springs hindered gas molecules from forming while it was hot, and where there is Si they also hinder any O from bonding to C or H. The density is an input. So fast a quench leaves far more dangling bonds than a real film has, and the composition may really crystallise or unmix. VASP then calculated the cells in r²SCAN+rVV10 at one k-point, without spin. A cell counts as relaxed if no force is over 0.15 eV/Å. A learned potential proposes how the ions follow a strain or a field, and directions in which it slides are pinned. That can leave one cell's modulus a fifth too high. The moduli are Voigt's averages, an upper bound. Neighbours are counted within 0.4 Å of the sum of their covalent radii but not across four-membered rings, and their means are over the atoms other than hydrogen. The mean bond length averages each kind of bond's median, and leaves out bonds to hydrogen. The formation energy is from the elements' crystals and molecules, whose runs had their own cutoff and k-meshes, with no correction. The electrons' responses are plain r²SCAN's. The spectrum is of independent electrons on a finer mesh, with the empty bands raised by HSE06's shift. The index is at 633 nm, from ε∞ in a finite field, with that spectrum's dispersion. A defect's absorption can pull a cell's index below √ε∞.", "check_against_measurements": {"summary": "Against measurements on deposited films, at their measured densities, this method's mean error, and its root-mean-square error in a change, were: Young's modulus 15% high and 31% (9 cases, and 4 with no value); index 31% high and 76% (10 cases, and 7 with no value); dielectric constant κ 4% low and 23% (13 cases, and 1 with no value). Over amorphous materials of all sorts, they were 1% high and 2% for 50 bond lengths, and 1% high and 13% for 53 coordination numbers. The index did no better than predicting no change. No formation energy or thermal conductivity was compared.", "properties": {"Young's modulus": {"bar": "missed, with an error in a change of 31%, against a bar of 22% and 143% for predicting no change", "least_change_taken_as_resolved": "37%"}, "dielectric constant κ": {"bar": "missed, with an error in a change of 23%, against a bar of 15% and 40% for predicting no change", "least_change_taken_as_resolved": "27%"}, "mean bond length": {"bar": "missed, with an error in a change of 2.7% among films, against a bar of 2% and 22% for predicting no change", "least_change_taken_as_resolved": "4%"}, "mean coordination number": {"bar": "missed, with an error in a change of 13% (15% among films), against a bar of 10% and 69% for predicting no change", "least_change_taken_as_resolved": "17%"}}, "failed": {"refractive index": "an error in a change of 76%, against a bar of 3.5% and 18% for predicting no change"}}, "atoms_in_the_cell": {"N": 42, "Si": 58}, "density_g_per_cm3": 2.8, "youngs_modulus_gpa": 195.636, "mean_coordination": 3.56, "mean_bond_length_angstrom": 1.925, "formation_energy_ev_per_atom": -0.646, "pressure_gpa": 0.232, "bulk_modulus_gpa": 139.033, "shear_modulus_gpa": 77.297, "hse06_gap_between_levels_at_gamma_ev": 0.586, "failures": ["It gave no response to a field. Its gap in r²SCAN is under 0.25 eV, which is too narrow for a finite field."], "structure_from_the_learned_potential": {"cubic_cell_side_angstrom": 10.956, "positions_angstrom": {"N": [[8.172, 5.354, 0.022], [0.42, 0.985, 5.516], [1.05, 6.657, 4.669], [6.009, 3.971, 4.468], [9.123, 4.872, 3.953], [4.284, 2.615, 0.244], [4.868, 2.004, 2.696], [6.142, 0.452, 0.711], [10.302, 5.52, 6.343], [1.912, 4.863, 6.913], [9.761, 6.588, 8.912], [0.25, 3.253, 8.604], [9.658, 10.155, 7.522], [6.783, 2.971, 10.342], [8.356, 10.814, 10.143], [3.219, 8.464, 2.209], [1.917, 3.974, 10.905], [7.674, 8.898, 1.154], [7.452, 5.328, 6.224], [8.66, 7.695, 6.645], [8.612, 1.81, 8.34], [4.65, 5.252, 6.437], [5.729, 4.471, 1.671], [8.493, 4.225, 8.492], [9.896, 2.227, 3.405], [5.175, 1.086, 9.084], [10.942, 4.554, 1.789], [7.229, 6.479, 2.733], [6.964, 10.678, 7.585], [6.939, 6.675, 8.664], [3.196, 3.012, 8.612], [5.862, 7.619, 5.97], [6.057, 3.126, 7.495], [8.308, 3.296, 1.806], [3.115, 7.188, 6.113], [0.908, 3.648, 4.629], [9.501, 3.099, 6.092], [6.045, 9.289, 9.84], [4.689, 6.36, 3.692], [0.455, 8.039, 7.072], [1.959, 9.519, 5.088], [2.913, 3.881, 2.536]], "Si": [[9.958, 9.302, 3.87], [2.15, 0.224, 10.613], [2.036, 10.732, 8.332], [0.155, 9.451, 8.129], [7.066, 0.601, 3.882], [9.721, 5.721, 0.916], [8.967, 4.719, 5.646], [7.353, 2.971, 8.701], [1.685, 1.334, 6.644], [1.764, 7.589, 10.426], [0.343, 1.498, 0.518], [3.205, 10.225, 1.769], [10.084, 6.932, 7.253], [1.726, 3.335, 7.69], [9.013, 9.281, 6.085], [0.306, 9.395, 10.497], [3.681, 7.295, 9.106], [3.787, 1.554, 5.61], [5.302, 0.369, 2.247], [8.469, 0.125, 8.41], [4.591, 2.205, 7.835], [7.225, 4.043, 0.697], [7.049, 10.062, 0.016], [0.026, 6.151, 10.052], [0.766, 10.626, 4.379], [5.626, 1.717, 10.607], [5.633, 9.004, 4.888], [3.605, 10.066, 5.558], [4.787, 7.945, 2.832], [3.746, 9.324, 7.775], [2.266, 2.834, 3.796], [10.593, 2.41, 4.951], [7.155, 6.92, 6.885], [0.849, 5.163, 5.547], [4.567, 6.629, 5.396], [1.755, 4.76, 1.551], [6.053, 4.333, 6.22], [5.567, 10.401, 8.564], [3.256, 5.863, 7.276], [0.114, 7.352, 3.344], [6.594, 7.532, 1.389], [5.598, 2.31, 4.216], [5.988, 5.278, 3.21], [4.395, 3.342, 1.775], [9.646, 3.092, 7.847], [2.889, 2.707, 10.286], [8.541, 1.654, 2.416], [9.7, 3.806, 2.738], [1.944, 7.231, 1.741], [9.387, 9.274, 1.539], [1.564, 0.856, 2.558], [5.929, 7.519, 9.885], [8.29, 5.727, 9.273], [1.621, 7.919, 5.721], [0.261, 3.706, 10.328], [8.945, 6.314, 2.983], [7.136, 10.433, 5.853], [9.315, 0.401, 0.592]]}}, "structure_relaxed_by_dft": {"cubic_cell_side_angstrom": 10.956, "positions_angstrom": {"N": [[8.184, 5.368, 0.012], [0.424, 0.992, 5.519], [1.067, 6.659, 4.661], [5.995, 3.989, 4.479], [9.095, 4.852, 3.942], [4.328, 2.67, 0.245], [4.856, 2.026, 2.703], [6.139, 0.478, 0.732], [10.31, 5.52, 6.318], [1.917, 4.867, 6.909], [9.755, 6.581, 8.896], [0.259, 3.233, 8.589], [9.647, 10.144, 7.518], [6.81, 2.979, 10.344], [8.339, 10.803, 10.156], [3.199, 8.49, 2.193], [1.931, 3.967, 10.916], [7.578, 8.916, 1.192], [7.46, 5.324, 6.232], [8.66, 7.695, 6.64], [8.608, 1.793, 8.332], [4.647, 5.257, 6.452], [5.773, 4.473, 1.691], [8.503, 4.217, 8.491], [9.911, 2.221, 3.394], [5.19, 1.087, 9.106], [0.01, 4.544, 1.786], [7.233, 6.501, 2.724], [6.949, 10.661, 7.587], [6.932, 6.68, 8.657], [3.215, 3.031, 8.607], [5.874, 7.614, 5.935], [6.054, 3.132, 7.508], [8.343, 3.267, 1.765], [3.113, 7.194, 6.109], [0.925, 3.642, 4.623], [9.51, 3.095, 6.085], [6.025, 9.291, 9.857], [4.682, 6.371, 3.692], [0.457, 8.034, 7.068], [1.959, 9.535, 5.089], [2.94, 3.92, 2.537]], "Si": [[9.949, 9.322, 3.895], [2.158, 0.357, 10.585], [2.017, 10.72, 8.342], [0.136, 9.427, 8.152], [7.077, 0.637, 3.905], [9.721, 5.733, 0.926], [8.97, 4.714, 5.637], [7.359, 2.965, 8.705], [1.686, 1.326, 6.645], [1.754, 7.552, 10.425], [0.318, 1.48, 0.507], [3.198, 10.258, 1.703], [10.085, 6.923, 7.239], [1.742, 3.332, 7.683], [9.024, 9.28, 6.073], [0.262, 9.353, 10.502], [3.669, 7.307, 9.097], [3.823, 1.489, 5.677], [5.297, 0.384, 2.268], [8.461, 0.106, 8.419], [4.6, 2.194, 7.854], [7.25, 4.052, 0.695], [7.016, 10.078, 0.042], [10.955, 6.111, 10.044], [0.765, 10.638, 4.369], [5.642, 1.743, 10.623], [5.626, 9.015, 4.866], [3.615, 10.045, 5.572], [4.765, 7.949, 2.829], [3.745, 9.333, 7.786], [2.276, 2.843, 3.762], [10.599, 2.411, 4.944], [7.154, 6.922, 6.876], [0.861, 5.165, 5.534], [4.562, 6.621, 5.395], [1.762, 4.774, 1.548], [6.052, 4.339, 6.237], [5.558, 10.399, 8.578], [3.253, 5.875, 7.281], [0.09, 7.361, 3.367], [6.547, 7.516, 1.387], [5.578, 2.33, 4.225], [6.001, 5.296, 3.217], [4.422, 3.372, 1.775], [9.647, 3.078, 7.841], [2.923, 2.693, 10.297], [8.568, 1.629, 2.393], [9.703, 3.808, 2.726], [1.913, 7.258, 1.747], [9.318, 9.146, 1.551], [1.573, 0.87, 2.546], [5.916, 7.515, 9.877], [8.282, 5.726, 9.261], [1.615, 7.934, 5.717], [0.276, 3.688, 10.32], [8.947, 6.301, 2.973], [7.135, 10.424, 5.859], [9.353, 0.29, 0.611]]}}, "run_times": ["melt and quenches on learned NEPs in LAMMPS, and an anneal on PET-MAD-S 1.6, 6 runs (100 atoms): 3,886 to 5,588 s each on 4 vCPUs (AMD EPYC).", "r²SCAN+rVV10 relaxation in VASP, 6 runs (100 atoms): 448 to 1,775 s each on 16 vCPUs (AMD EPYC, Intel Xeon).", "r²SCAN response to a field in VASP, 3 runs (100 atoms): 1,472 to 1,981 s each on 16 vCPUs (AMD EPYC).", "r²SCAN+rVV10 force constants in VASP, 3 runs (100 atoms): 628 to 820 s each on 16 vCPUs (AMD EPYC, Intel Xeon).", "r²SCAN+rVV10 elastic constants in VASP, 6 runs (100 atoms): 889 to 2,487 s each on 16 vCPUs (AMD EPYC).", "HSE06 levels in VASP, 4 runs (100 atoms): 69 to 192 s each on 16 vCPUs (AMD EPYC, Intel Xeon).", "r²SCAN optical spectrum in VASP, 4 runs (100 atoms): 334 to 538 s each on 16 vCPUs (AMD EPYC).", "r²SCAN response to a field in VASP, with no result: 89 s on 16 vCPUs (AMD EPYC)."]}